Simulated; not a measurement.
{"film": "phosphosilicate glass with one P to eight Si", "guest": "Ag", "method": "Plane-wave PAW DFT in our DFT code, at Γ, in fixed periodic cells with one added atom of the guest. Many starts were proposed by a learned potential, and r²SCAN found every structure here, with a cutoff of 330 eV, coarse grids and a held total spin. Energies are single points at those structures, with a free spin and the program's search for lower electronic states, in r²SCAN, r²SCAN+rVV10 and PBEsol at 570 eV, and in HSE06 and DD-PBE0 at 510 eV. (The cutoffs are smooth, and the program's warnings quote their upper ends, 10% higher.) Another method may prefer another site, spin or path than r²SCAN's. DD-PBE0 is PBE0 with 1/ε∞ of exact exchange, here 0.46. A full shell with a wide gap was tested for a magnetic state only in r²SCAN. There is no spin–orbit coupling, and no thermal or zero-point term. A cell's highest filled and lowest empty Kohn–Sham levels are given where they lie at the guest, shifted for its images, which can put them outside the gap.", "cells": "The film is modelled by 5 periodic cells, with no surface, which were chosen from 12 for a low energy and a wide gap. Each was built from chosen groups, with no dangling bond, by Wooten, Winer and Weaire's bond switching on our own rough springs, at a chosen 2.2 g/cm³, so its chemistry is assumed, and a deposited film has more defects. The learned potential PET-MAD-S 1.6 then relaxed each, with or without a brief anneal, and kept whichever of 50 or more local disturbances lowered it, and r²SCAN+rVV10 relaxed it to zero stress. This record uses 3 of them.", "check_against_measurements": "We found no measured energy of solution or charge level to check these against. Ten ions' bonds in silica, two silicate glasses and As₂Se₃ were a mean of 3.7% from those in X-ray absorption, and mostly too long, which missed our mark of 3%. The measured ions have compensating charges nearby, which these lack, and six are in a glass of another composition.", "known_errors": "Cells scatter by a median 0.14 eV, and in 10 trials another seed's first search moved the stablest energy by a mean of 0.15 eV (each about 6% of a typical one), and at worst by 0.65 eV. In cells four times as large, 9 energies at charge +1 moved by a mean of 0.02 eV (about 1%), 16 at +2 by 0.10 eV (2%), and 10 at higher charges by 0.25 eV (5%), and at worst by 0.53 eV. About a tenth of charged sites have a potential that is centred away from the guest, and can be further off. VASP's r²SCAN, at the same structures, differed from 21 energies of solution by a mean of 0.04 eV (1.5%). A search twice as hard found a site over 0.1 eV lower for 16 of 81 charges, and ended that much higher for 3. Real films have rarer and deeper sites, and other defects, than a few small cells do, and their density may differ.", "film_alone": {"atoms_in_a_cell": {"Si": 32, "P": 4, "O": 74}, "density_g_per_cm3": 2.31, "r²SCAN_permittivity_at_Γ_as_a_median_of_three_cells": {"static": 4.0, "optical": 2.19}, "gap_at_Γ_eV": {"r²SCAN": 6.0, "r²SCAN+rVV10": 5.88, "PBEsol": 5.3, "HSE06": 7.1, "DD-PBE0": 10.04}}, "definitions": "An energy of solution is that of moving one atom from its own crystal (fcc Ag, relaxed in each semilocal method on a dense mesh), or from the vacuum, to the lowest site found in a cell. Any electrons go to or from the middle of that method's gap. A real contact sets another Fermi level, and each eV higher adds the charge × 1 eV, so a negative energy needn't mean that the metal dissolves. A charge is the whole cell's, and needn't be the guest's oxidation state. Its images are corrected by Kumagai and Oba's scheme. Charges from −1 to +2 were tried. A learned potential relaxed over 100 starts in a cell, in its voids and its bonds, and at each charge r²SCAN relaxed the lowest few and some others. The guest replaces no atom, so a slow reaction with the film could end lower. A charge has values only if r²SCAN leaves no loose electron, hole or spin in the film in at least half of the cells, though the film's own bonds may take up or give a pair of electrons. A level under 0 or over the gap lies in a band. Two of the film's atoms count as bonded up to 0.33 Å over their covalent radii's sum, unless both are Si, Ge, B or P and they share two or more N, O or C neighbours. A bond is listed as broken or made only if their distance also changes by over 0.5 Å, and a metal's contacts with metals, Si or Ge aren't listed.", "stablest_charge_at_mid-gap": {"r²SCAN": "+1", "r²SCAN+rVV10": "+1", "PBEsol": "+1", "HSE06": "+1", "DD-PBE0": "+1"}, "its_mean_energy_of_solution_eV": {"from_its_crystal": {"r²SCAN": 1.28, "r²SCAN+rVV10": 1.2, "PBEsol": 1.63}, "from_the_free_atom": {"r²SCAN": -1.6, "r²SCAN+rVV10": -1.97, "PBEsol": -1.46, "HSE06": -1.46, "DD-PBE0": -1.97}}, "references'_moments_μB": {"the_free_atom": 1.0}, "mean_charge_levels_over_the_valence_edge_eV": {"r²SCAN": {"+2/+1": -0.81, "+1/−1": 4.09}, "r²SCAN+rVV10": {"+2/+1": -0.79, "+1/−1": 4.06}, "PBEsol": {"+2/+1": -0.86, "+1/−1": 3.59}, "HSE06": {"+2/+1": -0.38, "+1/−1": 5.03}, "DD-PBE0": {"+2/+1": 0.96, "+1/−1": 6.98}}, "methods_agree_on": {"the_stablest_charge": true, "the_sign_from_its_crystal": true, "the_sign_from_the_free_atom": true}, "by_charge": {"0": {"mean_from_its_crystal_eV": {"r²SCAN": 2.62, "r²SCAN+rVV10": 2.6, "PBEsol": 2.95}, "mean_from_the_free_atom_eV": {"r²SCAN": -0.25, "r²SCAN+rVV10": -0.57, "PBEsol": -0.14, "HSE06": 0.15, "DD-PBE0": 0.2}, "r²SCAN_lowest_sites": {"cell 1": {"film's_bonds_changed": "none", "neighbours_Å": "none (the nearest is O at 2.89)", "guest's_Bader_charge_e": 0.11, "cell's_moment_μB": 1.0, "guest's_Hirshfeld_moment_μB": 0.69, "highest_filled_level": {"over_the_film's_valence_edge_eV": 3.36, "share_on_the_guest": 0.69}, "lowest_empty_level": {"over_the_film's_valence_edge_eV": 4.38, "share_on_the_guest": 0.63}, "atoms_within_3.6_Å_of_the_guest_xyz": "O 0.14 2.85 0.48; O -1.99 -2.13 1.44; O 1.90 -1.14 -2.47; O 0.57 -2.50 2.20; Si -0.72 -3.15 1.45; O -0.39 -3.58 -0.08"}, "cell 2": {"from_its_crystal_eV": 2.63, "film's_bonds_changed": "none", "neighbours_Å": "none (the nearest is O at 2.71)", "guest's_Bader_charge_e": 0.14, "cell's_moment_μB": 1.0, "guest's_Hirshfeld_moment_μB": 0.64, "highest_filled_level": {"over_the_film's_valence_edge_eV": 4.27, "share_on_the_guest": 0.63}, "lowest_empty_level": {"over_the_film's_valence_edge_eV": 5.22, "share_on_the_guest": 0.5}, "atoms_within_3.6_Å_of_the_guest_xyz": "O -2.57 0.31 -0.80; O -1.88 -2.18 0.19; O -0.41 2.74 -1.38; O -0.01 1.17 2.87; O 0.07 -2.93 -1.58; O 2.16 2.36 -1.04; O 2.53 0.66 2.26"}, "cell 3": {"film's_bonds_changed": "none", "neighbours_Å": "none (the nearest is O at 3.08)", "guest's_Bader_charge_e": 0.11, "cell's_moment_μB": 1.0, "guest's_Hirshfeld_moment_μB": 0.7, "highest_filled_level": {"over_the_film's_valence_edge_eV": 3.39, "share_on_the_guest": 0.7}, "lowest_empty_level": {"over_the_film's_valence_edge_eV": 4.41, "share_on_the_guest": 0.64}}}}, "+1": {"mean_from_its_crystal_eV": {"r²SCAN": 1.28, "r²SCAN+rVV10": 1.2, "PBEsol": 1.63}, "mean_from_the_free_atom_eV": {"r²SCAN": -1.6, "r²SCAN+rVV10": -1.97, "PBEsol": -1.46, "HSE06": -1.46, "DD-PBE0": -1.97}, "r²SCAN_lowest_sites": {"cell 1": {"charge_correction_in_that_eV": 0.37, "film's_bonds_changed": "none", "neighbours_Å": "O 2.21, O 2.49, O 2.65", "guest's_Bader_charge_e": 0.77, "cell's_moment_μB": 0, "highest_filled_level": {"over_the_film's_valence_edge_eV": -0.53, "share_on_the_guest": 0.71}, "lowest_empty_level": {"over_the_film's_valence_edge_eV": 4.23, "share_on_the_guest": 0.4}}, "cell 2": {"from_its_crystal_eV": 1.42, "charge_correction_in_that_eV": 0.37, "film's_bonds_changed": "none", "neighbours_Å": "O 2.22, O 2.47, O 2.58", "guest's_Bader_charge_e": 0.77, "cell's_moment_μB": 0, "highest_filled_level": {"over_the_film's_valence_edge_eV": -0.7, "share_on_the_guest": 0.69}, "lowest_empty_level": {"over_the_film's_valence_edge_eV": 4.19, "share_on_the_guest": 0.45}, "atoms_within_3.6_Å_of_the_guest_xyz": "O 1.36 -1.75 0.14; O 0.33 2.11 1.25; O -2.53 0.05 -0.52; O -1.15 1.74 -1.84; O 2.67 1.16 1.29; Si -2.60 1.00 -1.86; O -2.01 1.43 2.28; Si 1.90 2.56 1.24; P 1.35 -3.07 0.79; Si -1.02 2.67 1.99"}, "cell 3": {"charge_correction_in_that_eV": 0.34, "film's_bonds_changed": {"broken": {"Si–O": 1}, "made": {"Si–O": 1}}, "guest's_Bader_charge_e": 0.76, "cell's_moment_μB": 0, "highest_filled_level": {"over_the_film's_valence_edge_eV": 0.24, "share_on_the_guest": 0.7}}}}, "+2": {"mean_from_its_crystal_eV": {"r²SCAN": 5.08, "r²SCAN+rVV10": 4.93, "PBEsol": 5.14}, "mean_from_the_free_atom_eV": {"r²SCAN": 2.21, "r²SCAN+rVV10": 1.76, "PBEsol": 2.05, "HSE06": 2.47, "DD-PBE0": 2.1}, "r²SCAN_lowest_sites": {"cell 1": {"charge_correction_in_that_eV": 1.44, "film's_bonds_changed": {"broken": {"Si–O": 1}, "made": {"Si–O": 1}}, "guest's_Bader_charge_e": 1.06, "cell's_moment_μB": 1.0, "guest's_Hirshfeld_moment_μB": 0.39, "lowest_empty_level": {"over_the_film's_valence_edge_eV": -0.88, "share_on_the_guest": 0.41}}, "cell 2": {"from_its_crystal_eV": 5.34, "charge_correction_in_that_eV": 1.32, "film's_bonds_changed": "none", "neighbours_Å": "O 2.15, O 2.23, O 2.57, O 2.58", "guest's_Bader_charge_e": 0.97, "cell's_moment_μB": 0.65, "guest's_Hirshfeld_moment_μB": 0.27, "lowest_empty_level": {"over_the_film's_valence_edge_eV": -1.52, "share_on_the_guest": 0.38}}, "cell 3": {"charge_correction_in_that_eV": 1.49, "film's_bonds_changed": {"broken": {"Si–O": 1}, "made": {"Si–O": 1}}, "neighbours_Å": "O 2.08, O 2.12, O 2.25, O 2.57, O 2.64", "guest's_Bader_charge_e": 1.14, "cell's_moment_μB": 1.0, "guest's_Hirshfeld_moment_μB": 0.49, "lowest_empty_level": {"over_the_film's_valence_edge_eV": -1.25, "share_on_the_guest": 0.5}}}}}, "doubts": ["Some of these results are doubtful; see the notes after them."], "notes_on_the_results": {"doubts": ["At charge +2 in cell 2, in r²SCAN, r²SCAN+rVV10 and PBEsol, a hole lies in the film, or in a new bond between its anions.", "At charge +2 in cell 2, the program questions the state or energy in HSE06 (gap_may_close).", "At charge +2 in cell 2, the program questions the state or energy in HSE06 (unstable_filling).", "At charge +2, the cells' sites rank quite differently in DD-PBE0 than in r²SCAN, so the mean there is probably too high, and its levels unsure."]}, "run_times": ["the guest's starting places, by geometry alone, 3 runs: 9 to 11 s each on 4 vCPUs (AMD EPYC 9755).", "relaxations with a learned potential, and not DFT, 24 runs (111 atoms): 6 to 29 s each on one shared H100.", "relaxations at each charge, in r²SCAN at the searches' cutoff, in our DFT code, 3 runs (111 atoms): 63 to 80 s each on one H100.", "single points in r²SCAN, then r²SCAN+rVV10, then PBEsol, with the search for lower states, in our DFT code, 15 runs (110 to 111 atoms): 50 to 309 s each on 8 vCPUs (AMD EPYC, AMD EPYC 9755).", "single points in HSE06, then DD-PBE0, with the search for lower states, in our DFT code, 3 runs (110 atoms): 14 to 17 s each on one H200.", "single points in HSE06, then DD-PBE0, with the search for lower states, in our DFT code, 12 runs (111 atoms): 16 to 60 s each on one H100.", "relaxations of the film with the guest taken out, in r²SCAN at the searches' cutoff, in our DFT code, 3 runs (110 atoms): 158 to 332 s each on 4 vCPUs (AMD EPYC 9755).", "single points in r²SCAN, with the search for lower states, in our DFT code, 2 runs (110 atoms): 45 to 127 s each on 8 vCPUs (AMD EPYC 9755).", "the free atom in r²SCAN, in our DFT code (1 atoms): 19 s on 8 vCPUs (AMD EPYC).", "the free atom in r²SCAN+rVV10, in our DFT code (1 atoms): 20 s on 8 vCPUs (AMD EPYC).", "the free atom in PBEsol, in our DFT code (1 atoms): 10 s on 8 vCPUs (AMD EPYC).", "the free atom in HSE06, in our DFT code (1 atoms): 25 s on 8 vCPUs (AMD EPYC).", "the free atom in DD-PBE0, in our DFT code (1 atoms): 79 s on 8 vCPUs (AMD EPYC 9755).", "the guest's own crystal, relaxed in r²SCAN, in our DFT code (1 atoms): 9 s on 8 vCPUs (AMD EPYC).", "the guest's own crystal, relaxed in r²SCAN+rVV10, in our DFT code (1 atoms): 10 s on 8 vCPUs (AMD EPYC).", "the guest's own crystal, relaxed in PBEsol, in our DFT code (1 atoms): 7 s on 8 vCPUs (AMD EPYC)."]}